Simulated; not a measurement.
{"formula": "BaCaTc2O8", "space_group": "P-3m1", "property": "magnetic ground state among collinear orders", "method": {"name": "r²SCAN", "program": "dft", "known_error": "On insulators without a U in our tests, it told rightly whether a magnet has a net moment or is an antiferromagnet in 124 of 135, missed measured ordered moments by 0.4 μB on average, and gave an order to 9 of 22 that really have none. Its competing phases and elements may have used any of our builds. Put on one zero, their energies agreed within 0.13 meV per atom in nine of ten, but about one magnetic run in fifty ended in another state."}, "notes": ["The moments are spins alone, and a site's is that within a sphere whose radius is about 0.4 of its atom's shortest bond. That holds only a third to three quarters of a 4d or 5d ion's spin.", "A label such as O1 counts that element's sites, in the structure's order."], "caution": "Some of these results are doubtful; see the notes after them.", "structure": {"cell": {"a": 5.849, "c": 7.574}, "sites": [["Ba", "1a", 0, 0, 0], ["Ca", "1b", 0, 0, 0.5], ["Tc", "2d", "1/3", "2/3", 0.2211], ["O", "2d", "1/3", "2/3", 0.9903], ["O", "6i", 0.1673, 0.8327, 0.2913]], "relaxed_in": "r²SCAN", "starting_structure": "a calculated one from the Alexandria database"}, "values": {"magnetic_order": "antiferromagnetic", "kind_of_order_is_decided_in_this_method": false, "net_moment_μB_per_formula_unit": 0.0, "site_moments_μB": {"Tc": [0.4, -0.4], "O1": [0.09, -0.09], "O2": [0.05, -0.05]}, "list_of_orders_from_another_structure_or_filling": [{"order": "parallel spins", "energy_meV_per_magnetic_atom": 0}, {"order": "spins opposed in none of the Tc–Tc pairs at 4.75 Å and all at 5.42 Å", "energy_meV_per_magnetic_atom": 6.5}, {"order": "spins opposed in all of the Tc–Tc pairs at 4.75 Å and none at 5.42 Å", "energy_meV_per_magnetic_atom": 6.8}, {"order": "spins opposed in 1/3 of the Tc–Tc pairs at 4.75 Å and 1/3 at 5.42 Å", "energy_meV_per_magnetic_atom": 10.5}, {"order": "the ground state's order (spins opposed in all of the Tc–Tc pairs at 4.75 Å and all at 5.42 Å)", "energy_meV_per_magnetic_atom": 14.2}]}, "ground_state": {"method": "r²SCAN", "program": "dft", "energy_above_hull_meV_per_atom": 81}, "notes_on_the_results": {"notes": ["The lowest orders lie so close that the rougher and the final runs rank them differently, so the kind of order isn't decided.", "By their coarse meshes of k-points, the list's energies can be several meV off.", "The runs in the list of orders had another structure, spin state or filling of the orbitals than the ground state, so their energies don't measure the coupling of its spins.", "Spins are opposed in all of the Tc–Tc pairs at 4.76 Å and in all at 5.41 Å. The spins form alternating (001) layers, 3.4 to 4.2 Å apart.", "This is the lowest state found from 12 collinear starts. The list's distances and energies, per Tc, are from rougher runs with fewer k-points, on the structure to which parallel spins first relaxed. With the two compared states relaxed and with the full k-points, this state lies 1.1 meV per Tc below parallel spins. The list leaves out further states, from +11.0 up.", "Parallel spins gain 37 meV per Tc on leaving the crystal's symmetry, under which the electrons share a degenerate level's orbitals equally. That comes from filling some of those orbitals rather than others, together with the distortion, and mostly from the filling if the atoms hardly move. The comparison of the orders allows for it.", "A distortion to a lower symmetry strains the crystal by up to 2.3% and shifts atoms by up to 0.08 Å, which is averaged out in the structure that is given.", "Without a U, the gap in r²SCAN of a compound with moments on an open d shell can be several times too narrow."]}}